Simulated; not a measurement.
{"material": "amorphous SiO₂/largely crystalline HfO₂ with an oxide layer of 50% Ga and 50% Tc", "family": "dipole layers between amorphous silica and largely crystalline hafnia", "design": {"dopant": "Ga", "codopant": "Tc", "share": 50}, "added_cations_1e14_per_cm2": {"Ga": 3.63, "Tc": 3.63}, "method": "Learned potentials made this structure. NEP89 quenched the two films, and PET-MAD relaxed them, and then, with every mass set to 25 u, melted the middle of the stack at 5000 K, held it at 3200 K for 4.5 ps, cooled it to 1400 K in 9 ps and then to 100 K, and relaxed it. r²SCAN at 500 eV (PAW, Γ point, dipole correction) then relaxed it for up to 12 steps, towards 0.12 eV/Å. Atoms tagged 0 stayed where the potentials put them, and those tagged 2 moved as one body. The undoped stacks' and crystalline oxides' values were calculated beforehand in the DFT code, with the same PAW files. A threshold shift is the vacuum step of a blank, which is the same stack with a layer of HfO₂, less this stack's. In trials with Tc alone, no chain of bonds joined the silica to the hafnia in 8 of 11 cells. The shift of such a cell is that of two separate faces with the oxide between them, and not of a bonded gate stack.", "check_against_measurements": "This method missed its check: for six elements, differences between mean shifts were 0.32 V off, where 0.25 was allowed and predicting no change gives 0.44. That supports a large change's direction, and not its size. The other quantities are unchecked. No measured shift was compared for Ga. No measured shift was compared for Tc.", "limits": "There is no silicon channel, gate metal or fixed charge, and the layer was put at the interface by hand. The potentials have no explicit long-range electrostatics. PET-MAD's energies favour large dipoles more than r²SCAN's do, so it probably exaggerates differences between layers. The slab's free faces can set its gap. The melt's height is fixed by an assumed volume for each oxide, which the added thickness mostly repeats.", "note": "This is one small glass. Its step scatters from glass to glass by 0.6 to 1.2 V, depending on the layer, so only the mean of many is a prediction. A state's shares are as the DFT code divides it among the atoms, and another division would give other shares.", "zero_of_the_shifts": "The blank only adds HfO₂ to HfO₂, which should shift nothing, yet its vacuum step lies 0.26 ± 0.05 V from that of the stack with no layer, for an unknown cause. So the zero of these shifts is unsure by about that much, and those from the blank were mostly more negative than the measured ones. This layer's mean shift is negative from the blank and positive from the stack with no layer, so the calculation doesn't show which way it moves a threshold.", "threshold_shift_of_all_cells_V": {"mean": -0.066, "standard_error": 0.079, "cells": 108, "mean_from_the_stack_with_no_layer": 0.228}, "r2SCAN": {"vacuum_step_hafnia_less_silica_eV": -0.944, "slab_gap_eV": 0.991, "highest_filled_state_shares": {"O": 0.95, "Si": 0.0, "Hf": 0.05, "Tc": 0.0, "Ga": 0.0}, "lowest_empty_state_shares": {"O": 0.47, "Si": 0.0, "Hf": 0.03, "Tc": 0.5, "Ga": 0.0}, "threshold_shift_V": -0.421, "largest_force_left_eV_per_angstrom": 0.101, "dopants": {"Ga": {"effective_coordination_number": 4.04, "oxygen_bond_angstrom": 1.876, "share_of_its_oxygens_on_Si": 0.06, "share_of_its_oxygens_on_Hf": 0.81}, "Tc": {"effective_coordination_number": 4.25, "oxygen_bond_angstrom": 1.745, "share_of_its_oxygens_on_Si": 0.06, "share_of_its_oxygens_on_Hf": 0.56}}, "Si_O_Si_bridges": 46, "oxygens_on_one_Si": 4, "O_O_bonds": 0}, "structure_from_the_learned_potentials": {"cell_angstrom": [10.5, 10.5, 31.0], "elements": "O O O O O Si Si O Si Si Si Si O O O O O O Si O O O Si O Si Si O Si Si O O O O O O Si O O O O Si O O O O Si Si Si O O O Si Si Si O O O O O O O Si O O O Si O O Si Si O O Hf O O O Hf Hf O O O O Hf O O Hf O O Hf O Hf O O O Hf O O O O O Hf Hf O O O O O O O Hf O O O O O O O Hf Hf Hf Hf O O O O O Hf O O Hf Hf O O Hf Hf O O Hf Hf O Hf Hf O O O O O Tc O O O O O O O O Ga O O Tc O Tc Ga O O O O O Ga Tc Ga O", "tags": "0001110111010010110000111011001110100011000101001010110000100111100011111221121121211121112222111222211222222112111211222111222222121121121112211111111111111111111111111111", "positions_angstrom": [[0.65, 7.372, 8.859], [7.923, 1.244, 9.088], [8.606, 9.774, 6.075], [2.056, 3.01, 13.463], [2.929, 9.954, 11.024], [7.961, 6.548, 10.208], [7.054, 9.508, 6.518], [6.79, 6.507, 11.285], [8.154, 2.789, 9.41], [5.499, 5.886, 12.068], [3.577, 5.791, 7.45], [3.463, 9.714, 12.554], [9.646, 9.429, 8.383], [1.666, 3.479, 5.523], [8.925, 7.864, 10.429], [0.365, 2.667, 7.621], [0.09, 4.289, 12.391], [1.86, 6.865, 11.074], [6.63, 6.561, 7.253], [2.725, 1.775, 7.145], [2.504, 6.864, 6.851], [7.392, 6.573, 8.698], [1.662, 1.495, 13.088], [1.199, 1.326, 11.555], [6.657, 3.174, 11.888], [6.426, 0.661, 8.825], [5.784, 0.337, 10.266], [9.308, 4.084, 11.487], [10.016, 9.482, 6.815], [9.395, 3.806, 5.75], [9.46, 2.904, 10.364], [8.985, 5.35, 10.529], [2.93, 8.286, 13.078], [0.58, 0.2, 6.632], [6.326, 1.687, 12.405], [1.262, 1.297, 7.634], [8.175, 3.65, 8.063], [7.003, 2.709, 5.824], [6.834, 3.247, 10.26], [4.327, 6.213, 11.003], [0.353, 3.848, 6.474], [1.536, 0.612, 9.063], [5.041, 6.431, 7.542], [5.054, 9.857, 12.59], [3.737, 4.37, 6.704], [1.727, 7.254, 12.675], [5.783, 1.675, 6.133], [3.136, 2.977, 6.139], [8.087, 3.697, 12.484], [4.432, 2.27, 5.406], [2.8, 0.424, 13.46], [7.929, 3.869, 6.477], [2.884, 5.732, 10.488], [1.521, 0.087, 10.559], [6.676, 9.743, 8.091], [6.801, 7.912, 6.348], [5.627, 1.62, 7.768], [6.175, 0.134, 5.692], [5.35, 6.481, 13.538], [0.434, 5.36, 7.091], [0.163, 8.031, 6.398], [10.174, 8.478, 9.576], [0.382, 9.442, 10.662], [5.534, 4.256, 12.253], [0.316, 7.93, 12.983], [0.928, 6.899, 7.304], [2.892, 5.455, 8.882], [7.207, 5.324, 6.366], [6.271, 0.145, 11.835], [1.673, 4.381, 12.658], [2.46, 4.345, 11.232], [1.966, 5.788, 13.416], [1.788, 10.352, 18.411], [1.523, 0.122, 23.581], [10.267, 8.228, 25.591], [7.101, 4.195, 21.258], [6.733, 7.787, 20.373], [3.27, 1.539, 24.064], [3.55, 10.396, 17.625], [10.052, 1.304, 21.874], [6.772, 0.169, 25.536], [6.772, 7.399, 16.245], [10.268, 6.788, 24.067], [9.203, 8.894, 17.628], [3.35, 6.495, 21.967], [8.502, 10.417, 21.492], [5.019, 7.902, 23.777], [6.692, 9.174, 21.874], [3.321, 7.701, 20.321], [5.177, 2.468, 16.131], [5.02, 9.375, 25.166], [8.53, 5.374, 23.582], [3.269, 0.17, 25.537], [8.516, 7.9, 23.78], [8.484, 0.088, 18.231], [1.6, 3.416, 20.307], [1.787, 4.871, 16.921], [6.766, 8.228, 25.594], [5.019, 2.654, 23.774], [6.771, 5.418, 25.536], [5.02, 4.125, 25.164], [1.37, 5.055, 21.543], [4.986, 3.555, 20.221], [10.272, 5.419, 25.541], [3.27, 5.42, 25.539], [3.27, 8.23, 25.592], [8.531, 0.122, 23.582], [1.522, 5.372, 23.582], [10.272, 0.168, 25.539], [8.918, 8.583, 13.095], [8.44, 6.676, 20.09], [8.52, 2.651, 23.779], [10.301, 6.539, 21.892], [1.873, 1.084, 19.995], [0.94, 10.07, 16.3], [1.519, 7.9, 23.78], [8.979, 1.252, 16.261], [10.358, 7.486, 19.981], [3.268, 6.79, 24.066], [6.767, 6.789, 24.067], [1.52, 9.375, 25.167], [6.695, 6.551, 22.003], [6.756, 1.327, 21.886], [3.281, 4.063, 21.665], [5.024, 0.126, 23.581], [10.272, 2.978, 25.588], [8.52, 9.374, 25.166], [6.768, 2.979, 25.59], [1.522, 2.651, 23.777], [1.522, 4.124, 25.166], [0.016, 2.141, 20.114], [3.272, 2.978, 25.591], [9.741, 4.717, 15.925], [5.116, 5.168, 21.503], [6.769, 1.541, 24.066], [8.478, 1.49, 19.859], [5.056, 6.515, 20.004], [8.523, 4.124, 25.166], [5.039, 10.323, 21.434], [5.054, 8.941, 19.596], [6.731, 2.53, 20.21], [10.271, 1.538, 24.065], [5.021, 5.375, 23.58], [7.658, 9.562, 19.706], [10.269, 6.38, 18.102], [1.636, 6.352, 20.083], [5.37, 1.015, 19.67], [5.949, 3.791, 16.799], [0.255, 1.042, 13.902], [6.968, 3.192, 18.146], [4.789, 4.82, 17.417], [9.907, 9.156, 20.9], [10.268, 3.526, 18.407], [7.624, 9.834, 12.101], [1.694, 8.615, 19.251], [3.459, 9.159, 21.577], [8.604, 5.306, 21.57], [10.446, 0.801, 18.422], [8.87, 9.45, 14.849], [0.156, 4.86, 17.327], [8.132, 6.977, 13.689], [3.266, 2.6, 20.321], [7.96, 8.704, 16.257], [6.762, 10.257, 17.185], [3.703, 1.489, 21.733], [1.015, 2.234, 16.138], [10.014, 4.098, 21.149], [3.388, 2.64, 18.653], [6.726, 6.45, 14.72], [0.068, 0.928, 15.698], [5.234, 10.267, 18.221], [6.792, 4.651, 15.514]]}, "structure_after_r2SCAN": {"cell_angstrom": [10.5, 10.5, 31.0], "elements": "O O O O O Si Si O Si Si Si Si O O O O O O Si O O O Si O Si Si O Si Si O O O O O O Si O O O O Si O O O O Si Si Si O O O Si Si Si O O O O O O O Si O O O Si O O Si Si O O Hf O O O Hf Hf O O O O Hf O O Hf O O Hf O Hf O O O Hf O O O O O Hf Hf O O O O O O O Hf O O O O O O O Hf Hf Hf Hf O O O O O Hf O O Hf Hf O O Hf Hf O O Hf Hf O Hf Hf O O O O O Tc O O O O O O O O Ga O O Tc O Tc Ga O O O O O Ga Tc Ga O", "tags": "0001110111010010110000111011001110100011000101001010110000100111100011111221121121211121112222111222211222222112111211222111222222121121121112211111111111111111111111111111", "positions_angstrom": [[0.65, 7.372, 8.859], [7.923, 1.244, 9.088], [8.606, 9.774, 6.075], [2.123, 3.068, 13.432], [2.928, 9.987, 11.036], [7.973, 6.568, 10.206], [7.054, 9.508, 6.518], [6.805, 6.534, 11.281], [8.148, 2.794, 9.41], [5.502, 5.949, 12.056], [3.577, 5.791, 7.45], [3.468, 9.751, 12.562], [9.646, 9.429, 8.383], [1.666, 3.479, 5.523], [8.93, 7.884, 10.42], [0.365, 2.667, 7.621], [0.096, 4.284, 12.399], [1.877, 6.917, 11.077], [6.63, 6.561, 7.253], [2.725, 1.775, 7.145], [2.504, 6.864, 6.851], [7.392, 6.573, 8.698], [1.695, 1.562, 13.073], [1.193, 1.35, 11.559], [6.651, 3.228, 11.893], [6.426, 0.661, 8.825], [5.762, 0.373, 10.262], [9.313, 4.098, 11.484], [10.016, 9.482, 6.815], [9.395, 3.806, 5.75], [9.453, 2.92, 10.363], [9.0, 5.375, 10.54], [2.945, 8.324, 13.088], [0.58, 0.2, 6.632], [6.287, 1.747, 12.403], [1.262, 1.297, 7.634], [8.175, 3.65, 8.063], [7.003, 2.709, 5.824], [6.838, 3.275, 10.265], [4.338, 6.245, 10.975], [0.353, 3.848, 6.474], [1.536, 0.612, 9.063], [5.041, 6.431, 7.542], [5.061, 9.903, 12.596], [3.737, 4.37, 6.704], [1.734, 7.306, 12.678], [5.783, 1.675, 6.133], [3.136, 2.977, 6.139], [8.092, 3.718, 12.484], [4.432, 2.27, 5.406], [2.794, 0.462, 13.464], [7.929, 3.869, 6.477], [2.887, 5.774, 10.478], [1.519, 0.108, 10.564], [6.676, 9.743, 8.091], [6.801, 7.912, 6.348], [5.627, 1.62, 7.768], [6.175, 0.134, 5.692], [5.317, 6.611, 13.495], [0.434, 5.36, 7.091], [0.163, 8.031, 6.398], [10.182, 8.488, 9.575], [0.381, 9.46, 10.666], [5.547, 4.325, 12.272], [0.338, 8.007, 12.996], [0.928, 6.899, 7.304], [2.892, 5.455, 8.882], [7.207, 5.324, 6.366], [6.256, 0.21, 11.827], [1.679, 4.429, 12.646], [2.451, 4.394, 11.22], [1.951, 5.834, 13.412], [1.666, 10.96, 18.446], [1.388, 0.698, 23.569], [10.132, 8.804, 25.579], [6.988, 4.787, 21.179], [6.616, 8.326, 20.351], [3.135, 2.115, 24.053], [3.437, 11.002, 17.706], [9.917, 1.914, 21.848], [6.636, 0.745, 25.524], [6.656, 7.888, 16.14], [10.133, 7.364, 24.056], [9.102, 9.428, 17.612], [3.22, 7.06, 21.936], [8.414, 10.975, 21.487], [4.884, 8.478, 23.766], [6.588, 9.725, 21.848], [3.205, 8.27, 20.29], [4.934, 2.993, 16.054], [4.884, 9.951, 25.154], [8.395, 5.95, 23.57], [3.134, 0.746, 25.526], [8.381, 8.476, 23.768], [8.362, 0.614, 18.203], [1.462, 4.133, 20.058], [1.608, 5.218, 17.222], [6.63, 8.804, 25.582], [4.884, 3.23, 23.762], [6.636, 5.994, 25.525], [4.885, 4.701, 25.153], [1.214, 5.654, 21.523], [4.832, 4.012, 20.374], [10.137, 5.995, 25.529], [3.135, 5.996, 25.527], [3.135, 8.806, 25.58], [8.396, 0.698, 23.57], [1.387, 5.948, 23.57], [10.137, 0.744, 25.527], [8.973, 8.774, 13.087], [8.332, 7.235, 20.085], [8.385, 3.227, 23.767], [10.161, 7.096, 21.876], [1.708, 1.739, 20.048], [0.907, 10.554, 16.402], [1.384, 8.476, 23.769], [8.865, 1.59, 16.152], [10.228, 8.097, 19.969], [3.133, 7.366, 24.055], [6.632, 7.365, 24.056], [1.385, 9.951, 25.155], [6.541, 7.105, 21.986], [6.631, 1.901, 21.894], [3.061, 4.6, 21.692], [4.889, 0.702, 23.569], [10.136, 3.554, 25.577], [8.385, 9.95, 25.155], [6.633, 3.555, 25.578], [1.387, 3.227, 23.766], [1.387, 4.7, 25.154], [-0.164, 2.788, 20.105], [3.137, 3.554, 25.579], [9.719, 5.323, 15.866], [4.976, 5.734, 21.511], [6.634, 2.117, 24.054], [8.359, 2.022, 19.851], [4.92, 7.026, 19.988], [8.388, 4.7, 25.154], [4.976, 10.882, 21.425], [4.971, 9.437, 19.545], [6.625, 3.068, 20.203], [10.136, 2.114, 24.053], [4.886, 5.951, 23.568], [7.627, 10.054, 19.702], [10.124, 6.957, 18.088], [1.483, 6.96, 20.077], [5.415, 1.47, 19.654], [5.755, 4.264, 16.772], [0.28, 1.238, 13.922], [6.733, 3.618, 18.12], [4.65, 5.371, 17.354], [9.852, 9.733, 20.97], [9.778, 4.137, 18.425], [7.64, 9.944, 12.062], [1.566, 9.221, 19.251], [3.367, 9.749, 21.512], [8.475, 5.88, 21.566], [10.324, 1.422, 18.382], [8.887, 9.728, 14.795], [-0.054, 5.396, 17.382], [8.107, 7.22, 13.668], [3.053, 3.206, 20.361], [7.882, 9.162, 16.219], [6.665, 10.719, 17.148], [3.575, 2.062, 21.677], [0.838, 2.745, 16.058], [9.896, 4.647, 21.187], [3.391, 3.127, 18.719], [6.66, 6.832, 14.686], [0.004, 1.346, 15.702], [5.149, 10.774, 18.2], [6.74, 5.062, 15.564]]}, "run_times": ["melt and quench of 2 cells with the learned potential PET-MAD, 64 runs (172 atoms): 3,094 to 6,171 s each on 4 vCPUs (AMD EPYC, Intel Xeon).", "r²SCAN relaxation, 128 runs (172 atoms): 133 to 1,219 s each on 16 vCPUs (AMD EPYC, Intel Xeon).", "HSE06 single point, 4 runs (172 atoms): 680 to 1,584 s each on 16 vCPUs (AMD EPYC, Intel Xeon)."]}